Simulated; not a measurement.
{"formula": "BaS", "space_group": "Fm-3m", "property": "the electronic and static permittivities, Born charges and optical vibrations at Γ", "method": {"name": "the dielectric response, starting from the crystal as relaxed in r²SCAN0", "program": "our DFT code", "run_in": "r²SCAN0", "as_run": ["Our DFT code calculated the response to a field and the vibrations at Γ by perturbation theory in r²SCAN0, for the relaxed crystal."], "by_quantity": ["birefringence: r²SCAN0, of the electrons alone, at long wavelengths; in size", "refractive index: r²SCAN0, of the electrons alone, at long wavelengths"], "in_general": "Perturbation theory gives the electronic permittivity and, except in most magnets, the Born charges. Where it can't take the ground state's functional, another stands in. Harmonic vibrations give the ions' part. Against measurements, r²SCAN's electronic permittivity was typically 5% off (HSE06's 2%), at worst 31% high or 66% low, and the top frequency 3%. Across 120 crystals, r²SCAN's static permittivity was typically 4% off below 20, and 21% above. Our DFT code gives the electrons' response and force constants. A repeat uses VASP. Our own scripts take slopes where runs give only forces or Berry phases, impose symmetry and sum rules, find the modes, and apply Gonze and Lee's formulas."}, "notes": ["Our DFT code calculated the response to a field and the vibrations at Γ by perturbation theory in r²SCAN0, for the relaxed crystal."], "structure": {"cell": {"a": 6.41}, "sites": [["Ba", "4a", 0, 0, 0], ["S", "4b", 0.5, 0.5, 0.5]], "relaxed_in": "r²SCAN0", "starting_structure": "a measured one from the Crystallography Open Database"}, "values": {"electronic_permittivity": 4.07, "static_permittivity": 12.1, "refractive_index": 2.019, "birefringence": 0, "lowest_optical_vibration_at_Γ_in_cm⁻¹": 151, "highest_vibration_at_Γ_without_the_longitudinal_shift_in_cm⁻¹": 151, "highest_vibration_at_Γ_with_the_longitudinal_shift_in_cm⁻¹": 260}, "notes_on_the_results": {"notes": ["Electronic permittivity ε∞, with the ions held: 4.07. Well below the gap and above the vibrations, the mean gives a refractive index of 2.019.", "Born charges in e, as means over directions: Ba +2.52, S −2.52.", "Static permittivity, with the ions free and the cell held: 12.1. The ions' part comes from the vibration at 151 cm⁻¹, whose kinetic energy is 81% S and 19% Ba.", "Optical vibrations at Γ, without the longitudinal shift, in cm⁻¹: 151* (×3). Those marked * are infrared-active. With the field that a long polar wave brings, the highest frequency in any direction is 260 cm⁻¹."]}, "run_times": {"this_calculation": ["Our DFT code, r²SCAN0 DFPT Γ-point phonons with their ground state (2 atoms, 6×6×6 k-mesh): 22 s on 16 vCPUs (Intel Xeon).", "Our DFT code, r²SCAN0 single point (2 atoms, 4×4×4 k-mesh): 4 s on 16 vCPUs (Intel Xeon).", "Our DFT code, r²SCAN0 DFPT permittivity and Born charges with their ground state, 2 runs (2 atoms): 8 s (4×4×4 k-mesh) and 25 s (7×7×7 k-mesh) on 16 vCPUs (Intel Xeon).", "Together these used 16 vCPU-minutes."]}}